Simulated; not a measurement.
{"formula": "Mg4In4Sn", "space_group": "I4/mmm", "property": "Mössbauer parameters", "of": {"nucleus": "119Sn"}, "method": {"name": "r²SCAN", "program": "dft", "known_error": "In our tests its isomer shifts missed 27 measured ones by 0.12 mm/s on average, and its splittings were typically a quarter off, and too large for tin(II)."}, "notes": ["The parameters are for atoms at rest. Velocities are for the γ ray of 23.87 keV. The splitting has the sign of eQVzz, for the excited level's tabulated quadrupole moment Q of −132 mb (Stone, IAEA, INDC(NDS)-0833, 2021).", "The isomer shift is against CaSnO₃ or SnO₂, from the density at the nucleus by a straight line that is fitted to the measured shifts of 27 sites. How well it ranks similar crystals hasn't been tested.", "Spin–orbit coupling is left out, which can move the gradients at and beside In and Sn. In our tests it moved some heavy elements' by next to nothing, and Bi's in Bi₂Se₃ by over half."], "structure": {"cell": {"a": 9.784, "c": 4.425}, "sites": [["Mg", "8h", 0.3343, 0.3343, 0], ["In", "8i", 0.3291, 0, 0], ["Sn", "2a", 0, 0, 0]], "relaxed_in": "r²SCAN", "starting_structure": "a calculated one from the Alexandria database"}, "values": {"sites": {"Sn": {"isomer_shift_mm_per_s": 2.45, "quadrupole_splitting_mm_per_s": 0.91, "Vzz_1e21_V_per_m2": -11.0, "asymmetry": 0, "Vzz_axis": "along c"}}}, "ground_state": {"method": "r²SCAN", "program": "dft", "energy_above_hull_meV_per_atom": 78, "magnetic_order": "none"}, "notes_on_the_results": {"notes": ["By Löwdin's projections, Sn's valence shell holds 1.67 s and 3.26 p electrons, of which the p orbital along the axis of Vzz holds 1.33 electrons, and the two across it 0.97 each on average. These counts move charge from anions to cations, so they compare only between sites with like neighbours, and to about 0.03 electron. In our tests such counts followed large changes of a gradient, but not always those of about 10%. In a few test crystals an s electron was worth about +3.6 mm/s of shift, and a p electron −0.4."]}, "run_times": {"this_property": ["r²SCAN single point with electric field gradients, 2 runs (9 atoms): 9 s (1,029 k-points) and 16 s (2,187 k-points) on 16 vCPUs (AMD EPYC).", "r²SCAN single point (9 atoms, 648 k-points): 27 s on 4 vCPUs (AMD EPYC).", "Together these used 8.5 vCPU-minutes."]}}